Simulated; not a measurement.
{"formula": "C6H15Cu6NS5", "space_group": "P-1", "property": "orbital make-up of the electronic states", "method": {"name": "r²SCAN+rVV10, with Löwdin's projections of the states", "program": "our DFT code", "known_error": "In our tests on 61 crystals, our DFT code and VASP agreed within 0.05 eV on a centre and 1 point on a share nine times in ten, but another choice of orbitals often changes a share by 10 to 60% of itself, and typically moves a centre by 0.1 eV, or by 0.3 for an early metal's d and 0.7 for a metal's p."}, "notes": ["Our DFT code projects the states on free atoms' orbitals, made orthogonal by Löwdin's method, and our own script averages over energy, so counts and shares are approximate.", "A shell's centre is the mean energy of the middle 80% of its filled states, over all its element's atoms, and its marks are the means around their 10% and 90% points. Its count includes its share of the bonds, so a formally empty shell has one too.", "What a shell has below the lowest energy that is counted, as in the 2s bands of N, O and F, is left out, so its count can be short.", "Energies are from the valence-band top, and states are counted down to −12 eV. A shell may have gaps between its marks, so its centre is a mean and needn't be a level. Weight in a distant band can pull a mark far out, and the centre too.", "The shares of the highest filled and the lowest empty state are means over any states that are degenerate with them. Those within 0.3 eV can differ, since a flatter band nearby can outweigh that state.", "The remaining notes are on the crystal's structure and ground state.", "r²SCAN+rVV10 puts Cu's and Ag's filled d levels too high, so such a compound's gap is typically 0.6 to 1.1 eV too narrow, and can close."], "caution": "Some of these results are doubtful; see the notes after them.", "values": {"filled_shells": {"N 2p": {"electrons_per_atom": 3.8, "centre_eV": -4.95, "lower_mark_eV": -8.2, "upper_mark_eV": -2.5}, "H 1s": {"electrons_per_atom": 0.6, "centre_eV": -6.2, "lower_mark_eV": -7.5, "upper_mark_eV": -3.6}, "Cu 3d": {"electrons_per_atom": 9.7, "centre_eV": -2.01, "lower_mark_eV": -3.9, "upper_mark_eV": -0.8}, "C 2p": {"electrons_per_atom": 3.1, "centre_eV": -6.06, "lower_mark_eV": -7.4, "upper_mark_eV": -3.7}, "S 3p": {"electrons_per_atom": 4.4, "centre_eV": -4.18, "lower_mark_eV": -6.8, "upper_mark_eV": -0.7}}, "shares_within_0.3_eV_of_the_valence_band_top_percent": {"Cu 3d": 53, "S 3p": 36, "C 2p": 2, "H 1s": 2, "N 2p": 1, "the rest": 7}, "shares_within_0.3_eV_of_the_conduction_band_bottom_percent": {"S 3p": 9, "C 2p": 8, "Cu 3d": 6, "H 1s": 5, "N 2p": 3, "the rest": 70}, "shares_of_the_highest_filled_state_percent": {"Cu 3d": 49, "S 3p": 43, "H 1s": 2, "C 2p": 1, "the rest": 5}, "shares_of_the_lowest_empty_state_percent": {"C 2p": 9, "S 3p": 6, "Cu 3d": 4, "N 2p": 3, "H 1s": 3, "the rest": 74}}, "structure": {"cell": {"a": 8.472, "b": 8.785, "c": 12.019, "alpha": 68.52, "beta": 83.57, "gamma": 64.74}, "sites": [["N", "2i", 0.1216, 0.1816, 0.4074], ["H", "2i", 0.2148, 0.3087, 0.6411], ["H", "2i", 0.122, 0.6134, 0.3683], ["H", "2i", 0.1827, 0.7834, 0.3706], ["H", "2i", 0.1496, 0.547, 0.5782], ["H", "2i", 0.2722, 0.6713, 0.2649], ["H", "2i", 0.2551, 0.8842, 0.0574], ["H", "2i", 0.3709, 0.3986, 0.6312], ["H", "2i", 0.3673, 0.8599, 0.9266], ["H", "2i", 0.3781, 0.9535, 0.3247], ["H", "2i", 0.4087, 0.2387, 0.4656], ["H", "2i", 0.3837, 0.7574, 0.5268], ["H", "2i", 0.429, 0.4473, 0.4077], ["H", "2i", 0.4642, 0.6976, 0.0696], ["H", "2i", 0.5852, 0.1513, 0.7846], ["H", "2i", 0.4567, 1.0389, 0.7798], ["Cu", "2i", 0.013, 0.1454, 0.1141], ["Cu", "2i", -0.002, 0.3172, 0.88], ["Cu", "2i", 0.0578, 0.3122, 0.2394], ["Cu", "2i", 0.2137, 0.9828, 0.675], ["Cu", "2i", 0.2671, 0.6233, 0.8228], ["Cu", "2i", 0.3142, 0.3875, 0.1483], ["C", "2i", 0.1572, 0.7234, 0.3137], ["C", "2i", 0.2345, 0.4216, 0.6452], ["C", "2i", 0.1559, 0.104, 0.5099], ["C", "2i", 0.3413, 0.7875, 0.0166], ["C", "2i", 0.4135, 0.9618, 0.2334], ["C", "2i", 0.4937, 0.3049, 0.4207], ["S", "2i", 0.0249, 0.108, 0.7936], ["S", "2i", 0.1841, 0.4345, 0.7942], ["S", "2i", 0.232, 0.6543, 0.0052], ["S", "2i", 0.2582, 0.1708, 0.127], ["S", "2i", 0.4554, 0.7276, 0.723]], "relaxed_in": "r²SCAN+rVV10", "starting_structure": "a measured one from the Crystallography Open Database"}, "ground_state": {"method": "r²SCAN+rVV10", "program": "our DFT code", "energy_above_hull_meV_per_atom": 142, "magnetic_order": "none"}, "notes_on_the_results": {"notes": ["The rest of the states lies in shells that aren't named, such as most elements' outer s, or in no orbital, as between the atoms. At the conduction-band bottom it is so large that the named shells are a poor description. Most metals' empty p shells aren't projected on, so their neighbours' counts and shares take in part of that weight.", "The remaining notes are on the crystal's structure and ground state.", "The crystal's relaxation moved far from the starting structure.", "Its volume ends 7% smaller than in the measured structure from which it began."]}, "run_times": {"this_property": ["Our DFT code, r²SCAN+rVV10 single point with density of states (66 atoms, 48 k-points, 320-point k-mesh for the density of states): 9.0 min on 16 vCPUs (AMD EPYC)."]}}